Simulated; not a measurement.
{"formula": "K2NaSnF8", "space_group": "P2/m", "property": "refractive index and optical absorption", "method": {"name": "r²SCAN by independent particles, moved to HSE06's gap, without excitons, local fields, phonons or spin–orbit coupling", "program": "dft", "known_error": "We have no test on magnets, and in our tests on 54 other crystals with direct gaps over 1.2 eV, it missed the refractive index measured below the gap by 3% on average."}, "notes": ["In a magnet one shift for all transitions is crude, and those within an ion's own shell, which colour many such crystals, are missing.", "The onsets share the error of HSE06's gap. We have no test on such magnets, and in our tests on 44 magnetic insulators of 3d metals HSE06 missed the measured gap by 0.7 eV on average.", "Coordinates of k are in the reciprocal axes of the conventional cell.", "The remaining notes are on the crystal's structure and ground state.", "Where the moments lie on non-metals, the gap in r²SCAN can be far narrower than a hybrid functional's.", "r²SCAN can choose the wrong magnetic order, or give one to a crystal that really has none."], "caution": "The crystal's structure or ground state is in some doubt; see the notes after the results.", "structure": {"cell": {"a": 5.516, "b": 7.039, "c": 5.253, "beta": 90.66}, "sites": [["K", "2i", 0, 0.2536, 0], ["Na", "1g", 0.5, 0, 0.5], ["Sn", "1h", 0.5, 0.5, 0.5], ["F", "2m", 0.1085, 0, 0.3539], ["F", "2n", 0.1935, 0.5, 0.3051], ["F", "4o", 0.3847, 0.2909, 0.7212]], "relaxed_in": "r²SCAN", "starting_structure": "a calculated one from the Alexandria database"}, "values": {"refractive_index_at_long_wavelengths": 1.38, "electronic_permittivity": 1.92, "refractive_index_at_589_nm": 1.4, "refractive_index_at_589_nm_by_polarisation": {"at 38° from a": 1.35, "along b": 1.36, "at 37° from c": 1.47}, "birefringence_at_long_wavelengths": 0.103, "birefringence_at_589_nm": 0.121, "abbe_number": 46, "onset_of_direct_absorption_at_1_per_μm_eV": 4.76, "onset_above_band_gap_eV": 0.37, "onset_of_direct_absorption_at_10_per_μm_eV": 5.3, "direct_absorption_at_589_nm_per_μm": 0, "efficiency_of_an_ideal_solar_cell_0.5_μm_thick_by_direct_absorption_percent": 0.0}, "ground_state": {"method": "r²SCAN", "program": "dft", "energy_above_hull_meV_per_atom": 63, "magnetic_order": "ferromagnetic", "kind_of_order_is_decided_in_this_method": false}, "notes_on_the_results": {"notes": ["Every transition is moved up by 1.98 eV, which makes the least direct gap 4.41 eV, as in HSE06. The band gap in HSE06 is 4.39 eV, and without phonons nothing is absorbed between the two.", "The transition across r²SCAN's least direct gap, at a point near k = (0.36, 0, −0.25), is forbidden or nearly so: its Kane energy 2|p|²/m is under 0.01 eV. No transition at that point up to 3.0 eV higher has a mean Kane energy of 1 eV.", "Direct absorption that is under 1 per μm, but can still matter in a thick piece, begins at the least direct gap of 4.41 eV.", "Some polarisation reaches 1 per μm at 4.42 eV, and at 5.27 eV all of them do, a spread of 0.85 eV. The first polarisation lies along b and the last along b, 0° apart. In between, the strongest absorption falls back to 0.01 per μm, at 4.52 eV.", "Up to 11 eV, the mean ε₂, smoothed by 0.1 eV, has peaks of 2.8 at 5.6 eV and 0.81 at 9.8 eV.", "The remaining notes are on the crystal's structure and ground state.", "The magnetic order is undecided, since the lowest states are too close to rank with confidence."]}, "run_times": {"this_property": ["HSE06 single point with band energies (12 atoms, 32 k-points, bands at 2 k-points, spin-polarised): 14 s on 16 vCPUs (AMD EPYC).", "r²SCAN single point with independent-particle optics (12 atoms, 192 k-points, 48-point k-mesh for the optics, 91 bands, k·p interpolation between the k-points, spin-polarised): 22 s on 16 vCPUs (AMD EPYC).", "r²SCAN single point with independent-particle optics (12 atoms, 192 k-points, 1 k-point for the optics, 19 empty bands, spin-polarised): 25 s on 16 vCPUs (Intel Xeon).", "Together these used 16 vCPU-minutes."]}}